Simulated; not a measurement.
{"formula": "KBaPO4", "space_group": "Pnma", "property": "Seebeck coefficient against doping and temperature", "of": {"carriers": "holes"}, "method": {"name": "Boltzmann equation at a constant relaxation time, on HSE06's bands with spin–orbit coupling, as our own script fitted them to its levels and r²SCAN's", "program": "The DFT code and BoltzTraP2 26.3.1", "known_error": "In our only tests with gaps over 1 eV in r²SCAN, on three oxides and TiCoSb, whose gaps reach 2.2 eV, it fell short of all 14 measured coefficients, typically by a third. Our checks add no k-points between the lines that a note describes, so a value can occasionally be off by several times what they show, above all where many bands cross near an edge, as in a supercell."}, "notes": ["Each mass is that of one parabolic band with as many holes and the same conductivity or Seebeck coefficient.", "The values without an axis are for grains of all orientations side by side.", "While one sign of carrier conducts, the coefficient depends on how the relaxation time changes with energy, and not on its length. The second set of values has scattering in proportion to the density of states, which in doped crystals missed measurements by more, nearly always falling short, and sometimes had the wrong sign.", "Doping only moves the Fermi level in the static crystal's bands, which is crude at 10²¹ per cm³. Phonon drag and polarons are left out, and whether the crystal can be so doped or so heated isn't calculated.", "The remaining notes are on the crystal's structure and ground state.", "The gap in r²SCAN is typically 20 to 30% too narrow, by our tests."], "caution": "Some of these results are doubtful; see the notes after them.", "structure": {"cell": {"a": 7.713, "b": 5.661, "c": 10.004}, "sites": [["K", "4c", 0.1606, 0.25, 0.0853], ["Ba", "4c", 0.4902, 0.25, 0.8062], ["P", "4c", 0.2362, 0.25, 0.4178], ["O", "4c", 0.0354, 0.25, 0.4152], ["O", "4c", 0.3016, 0.25, 0.5645], ["O", "8d", 0.1966, 0.5261, 0.8467]], "relaxed_in": "r²SCAN", "starting_structure": "a measured one from the Crystallography Open Database"}, "values": {"net_doping_per_cm3": [1e+18, 1e+19, 1e+20, 1e+21], "seebeck_coefficient_microvolt_per_K": {"300 K": [775, 577, 379, 184], "600 K": [832, 634, 435, 237], "900 K": [864, 666, 468, 269]}, "seebeck_coefficient_with_scattering_by_density_of_states_microvolt_per_K": {"300 K": [731, 532, 336, 154], "600 K": [809, 611, 413, 217], "900 K": [849, 650, 452, 254]}, "seebeck_coefficient_by_axis_microvolt_per_K": {"a": {"300 K": [795, 596, 398, 199], "600 K": [832, 633, 435, 234], "900 K": [854, 656, 457, 257]}, "b": {"300 K": [756, 558, 360, 168], "600 K": [839, 641, 443, 248], "900 K": [884, 685, 487, 290]}, "c": {"300 K": [770, 572, 374, 179], "600 K": [827, 629, 430, 232], "900 K": [860, 661, 463, 264]}}, "conductivity_over_relaxation_time_1e18_per_ohm_m_s": {"300 K": [0.005, 0.05, 0.49, 4.5], "600 K": [0.0033, 0.033, 0.33, 3.1], "900 K": [0.0024, 0.024, 0.24, 2.3]}, "conductivity_over_relaxation_time_by_axis_1e18_per_ohm_m_s": {"a": {"300 K": [0.0053, 0.053, 0.53, 5.1], "600 K": [0.0038, 0.038, 0.38, 3.6], "900 K": [0.0027, 0.027, 0.27, 2.6]}, "b": {"300 K": [0.0042, 0.042, 0.42, 3.6], "600 K": [0.0027, 0.027, 0.26, 2.5], "900 K": [0.0021, 0.021, 0.21, 2.0]}, "c": {"300 K": [0.0053, 0.053, 0.53, 4.8], "600 K": [0.0034, 0.034, 0.34, 3.2], "900 K": [0.0025, 0.025, 0.24, 2.3]}}, "fermi_level_below_the_valence_band_top_eV": {"300 K": [-0.18, -0.12, -0.06, 0.01], "600 K": [-0.41, -0.29, -0.17, -0.04], "900 K": [-0.66, -0.48, -0.3, -0.11]}, "conductivity_mass_in_electron_masses": {"300 K": [5.7, 5.7, 5.7, 6.3], "600 K": [8.6, 8.6, 8.6, 9.1], "900 K": [12, 12, 12, 12]}, "seebeck_mass_in_electron_masses": {"300 K": [8.9, 8.9, 8.8, 8.3], "600 K": [6.9, 6.9, 6.9, 6.6], "900 K": [5.9, 5.9, 5.9, 5.7]}, "highest_power_factor_over_relaxation_time_1e10_W_per_m_K2_s": {"300 K": 15, "600 K": 17, "900 K": 17}, "doping_at_that_power_factor_per_cm3": {"300 K": 1e+21, "600 K": 1e+21, "900 K": 1e+21}, "seebeck_coefficient_at_that_power_factor_microvolt_per_K": {"300 K": 184, "600 K": 237, "900 K": 269}, "gap_of_these_bands_eV": 6.91}, "ground_state": {"method": "r²SCAN", "program": "dft", "energy_above_hull_meV_per_atom": 0, "magnetic_order": "none"}, "notes_on_the_results": {"notes": ["The holes are so heavy that they may hop rather than move in bands, which the calculation assumes.", "The bands are r²SCAN's, corrected by a fit to HSE06's own levels at 36 k-points. Near the edges the fit misses a point that is left out of it by about 1 meV, on average.", "The bands have a gap of 6.91 eV, against a gap of 5.91 eV in r²SCAN with spin–orbit coupling.", "Within 0.3 eV of their top, the valence bands have maxima at Γ (one valley, shared by 2 bands), at the zone-boundary point k = (0, 0.5, 0.5) (one valley, shared by 2 bands, 0.01 eV lower), at the zone-boundary point k = (0.5, 0, 0) (one valley, 0.03 eV lower), at Γ (one valley, 0.12 eV lower) and further off at other points. Here k is in the reciprocal axes of the conventional cell. Valleys with a barrier of under 15 meV between them count as one. Where two bands cross, the interpolation can make the crossing look like a valley.", "The sums count the calculated bands' states within 1.2 eV of the band edges, with BoltzTraP2's limit on the Fermi function's argument (fd._FD_XMAX) set to 60. For the second set, our script finds the mean squared velocity at each energy in bins of 0.005 meV, on up to eight randomly shifted k-meshes.", "BoltzTraP2 interpolated the bands from 274 k-points that symmetry leaves distinct, and misses further points near the edges by about 1 meV. The crystal's lattice planes lie up to 10.0 Å apart, so each k-point near a band edge was put on a line of 12 across the zone, at right angles to those planes. As a check, the sums were repeated with lines of half as many, and with a Fourier series that is smoother from one line to the next, each time with other random shifts. That changes the given tables of Seebeck coefficients and conductivities by 3% or less, with a coefficient's size taken as at least 86 μV/K and at most 500.", "The highest power factor is sought among the dopings of 10¹⁷ to 10²¹ per cm³ that give the coefficient the carriers' own sign, and leave the Fermi level within 0.5 eV of the gap. At 300, 600 and 900 K it is still rising at one of those limits."]}, "run_times": {"this_property": ["r²SCAN+SOC single point with band energies, 5 runs (28 atoms, 24 k-points): from 22 s (bands at 6 k-points) to 1.7 min (bands at 57 k-points) on 16 vCPUs (Intel Xeon), summing to 4.1 min.", "Gaussian-process model of a hybrid's correction to the bands, 3 runs: 1 to 2 s each on 4 vCPUs (Intel Xeon), summing to 5 s.", "HSE06+SOC single point with band energies, 4 runs (28 atoms, 12 k-points, light settings): from 75 s (bands at 6 k-points) to 3.0 min (bands at 9 k-points) on 32 vCPUs (Intel Xeon), summing to 8.9 min.", "r²SCAN+SOC single point with band energies, 3 runs (28 atoms, 24 k-points, bands at 63 k-points): 66 s to 2.2 min each on 16 vCPUs (Intel Xeon), summing to 5.1 min.", "BoltzTraP2, band interpolation and Boltzmann transport, 3 runs (28 atoms, 15 bands): from 21 s (274 irreducible k-points) to 22 s (189 irreducible k-points) on 4 vCPUs (AMD EPYC), summing to 65 s.", "BoltzTraP2, band interpolation and search for valleys (28 atoms, 15 bands, 91 irreducible k-points): 3 s on 4 vCPUs (AMD EPYC).", "Together these used 7.3 vCPU-hours."]}}